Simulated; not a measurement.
{"formula": "MgZrO3", "space_group": "R3c", "property": "refractive index and optical absorption", "method": {"name": "r²SCAN by independent particles, moved to HSE06's gap, without excitons, local fields, phonons or spin–orbit coupling", "program": "dft", "known_error": "In our tests on 54 crystals with direct gaps over 1.2 eV, it missed the refractive index measured below the gap by 3% on average, while Abbe numbers were about a quarter too high, and absorption near the edge was often only half the measured."}, "notes": ["The onsets share the error of HSE06's gap. In our tests on 19 crystals other than halides to which it gave over 6 eV, HSE06 missed the measured gap, mostly an edge of absorption, by 0.65 eV on average, and was usually too narrow.", "Coordinates of k are in the reciprocal axes of the conventional cell.", "The remaining notes are on the crystal's structure and ground state.", "The gap in r²SCAN is typically 20 to 30% too narrow, by our tests."], "caution": "The crystal's structure or ground state is in some doubt; see the notes after the results.", "structure": {"cell": {"a": 5.288, "c": 14.237}, "sites": [["Mg", "6a", 0, 0, 0], ["Zr", "6a", 0, 0, 0.2119], ["O", "18b", 0.0326, 0.3642, 0.2724]], "relaxed_in": "r²SCAN", "starting_structure": "a calculated one from the Alexandria database"}, "values": {"refractive_index_at_long_wavelengths": 1.94, "electronic_permittivity": 3.75, "refractive_index_at_589_nm": 1.97, "refractive_index_at_589_nm_by_polarisation": {"across c": 1.99, "along c": 1.93}, "birefringence_at_long_wavelengths": 0.053, "birefringence_at_589_nm": 0.057, "abbe_number": 44, "onset_of_direct_absorption_at_1_per_μm_eV": 6.47, "onset_above_band_gap_eV": 0.01, "onset_of_direct_absorption_at_10_per_μm_eV": 6.59, "direct_absorption_at_589_nm_per_μm": 0, "efficiency_of_an_ideal_solar_cell_0.5_μm_thick_by_direct_absorption_percent": 0.0}, "ground_state": {"method": "r²SCAN", "program": "dft", "energy_above_hull_meV_per_atom": 48, "magnetic_order": "none"}, "notes_on_the_results": {"notes": ["Every transition is moved up by 1.14 eV, which makes the least direct gap 6.46 eV, as in HSE06. That is also its band gap.", "The transition across r²SCAN's least direct gap, at a point near k = (0.32, 0.29, 0.02), is weak: its Kane energy 2|p|²/m is 0.08 eV, as a mean over polarisations (0.06 across c and 0.11 along c). The first transition at that point whose mean Kane energy is 1 eV or more lies 0.61 eV higher.", "The polarisations' onsets lie close together: their spread, from where one reaches 1 per μm to where all do, is 0.01 eV.", "Up to 13 eV, the mean ε₂, smoothed, has peaks of 7.4 at 7.9 eV and 5.9 at 10.4 eV.", "The remaining notes are on the crystal's structure and ground state.", "Learned potentials relaxed some other structures of this formula and put them higher, and DFT didn't calculate them, so one may still be lower."]}, "run_times": {"this_property": ["HSE06 single point with band energies (10 atoms, 4×4×4 k-mesh, bands at 5 k-points): 12 s on 16 vCPUs (AMD EPYC).", "r²SCAN single point with independent-particle optics, 2 runs (10 atoms, 162 k-points): 10 s (1 k-point for the optics, 28 empty bands) and 5.4 min (38 empty bands) on 4 vCPUs (AMD EPYC).", "Together these used 25 vCPU-minutes."]}}